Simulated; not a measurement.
{"formula": "TeSe", "space_group": "I4/mmm", "property": "surface energy and work function", "of": {"face": "(1 1 2)", "termination": "TeSe, with TeSe at 1.33 Å beneath it as cut"}, "method": {"name": "r²SCAN+rVV10 on a slab", "program": "dft", "known_error": "In our r²SCAN tests, work functions were 0.2 eV too low on average and up to 0.7 (37 faces of 16 crystals), and five elements' mean surface energies within 21% of measurement; compounds' are untested."}, "notes": ["The surface stress is rough: in our test on one face of a metal, it went from 0.8 to 1.9 N/m with the mesh and the thickness.", "The cut breaks 9.7 Te–Se (2.91 Å) and 2.4 Te–Te (3.02 Å) bonds per nm², for the two new faces together.", "The slab is bare and stoichiometric. A learned potential (PET-OMat) chose its cut and starting positions, from which r²SCAN+rVV10 relaxed it. A reconstruction may have been missed, and no other thickness was tried.", "The values leave out spin–orbit coupling."], "caution": "Some of these results are doubtful; see the notes after them.", "structure": {"cell": {"a": 4.1, "c": 12.959}, "sites": [["Te", "4e", 0, 0, 0.1166], ["Se", "4e", 0, 0, 0.3687]], "relaxed_in": "r²SCAN+rVV10", "starting_structure": "a calculated one from the Alexandria database", "slab": {"atoms": 24, "thickness_A": 15.9, "surface_cell": {"a": 5.8, "b": 7.1, "gamma": 90.0}}}, "values": {"surface_energy_J_per_m2": 0.3, "work_function_eV": 4.79, "tensile_surface_stress_averaged_over_directions_N_per_m": -0.5, "outer_atoms_move_out_from_slab_middle_A": {"Se": 0.02, "Te": -0.24}}, "ground_state": {"method": "r²SCAN+rVV10", "program": "dft", "energy_above_hull_meV_per_atom": 88, "magnetic_order": "none"}, "notes_on_the_results": {"notes": ["The atoms of so soft a crystal can stay where the learned potential left them, with forces under the limit, so the outer atoms' moves are unsure.", "The final run, on a finer mesh than the relaxation's, leaves forces of up to 0.09 eV/Å, so the moves are rough.", "Another cut of this face gives 0.22 J/m².", "The remaining notes are on the crystal's structure and ground state.", "Another structure of this formula, one from the Materials Project in space group P1, whose strongest bonds, judged by their lengths, form chains, lies 86 meV per atom below the crystal."]}, "run_times": {"this_property": ["The learned potential PET-OMat, first guess at the structure, which DFT may not use (4 atoms): 6 s on 4 vCPUs (Intel Xeon).", "The learned potential PET-OMat, screening and relaxations of candidate slabs, 3 runs (at most 112 atoms): from 21 s (1 face) to 3.5 min (13 faces) on 16 vCPUs (AMD EPYC), summing to 4.5 min.", "r²SCAN+rVV10 relaxation in a fixed cell, 4 runs (cell with vacuum): from 5 s (8 atoms, 81 k-points, 4 steps) to 64 s (24 atoms, 42 k-points, 8 steps) on 16 vCPUs (AMD EPYC), summing to 2.4 min.", "r²SCAN+rVV10 single point, 3 runs (cell with vacuum): from 27 s (20 atoms, 100 k-points) to 2.0 min (24 atoms, 80 k-points) on 16 vCPUs, summing to 3.0 min.", "r²SCAN+rVV10 single point, 4 runs: from 30 s (8 atoms, 196 k-points, cell with vacuum) to 2.4 min (4 atoms, 2,000 k-points) on 4 vCPUs (Intel Xeon), summing to 4.8 min.", "Together these used 2.9 vCPU-hours.", "These runs were for 4 cuts of its faces together."]}}